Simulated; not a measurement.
{"step": "Ir(C2H4)2(Cp)* → Ir(cyclo[CCHCHCHCH])(C2H4)2* + H*", "covered_by": "(Cp)*, 3 in the cell, or 1.9 a nm²", "abbreviations": {"Cp": "cyclopentadienyl, C5H5"}, "face": "Ir(111)", "about": "Part of a network of reactions for the thermal atomic layer deposition of Ir on itself. The slab was cut from the crystal at rev-vdW-DF2's lattice (a = 3.859 Å), and is 11.1 Å thick, with its lowest 67% of atoms held. In rev-vdW-DF2's tests of this slab with Cl, CO and an adatom, a finer k-mesh than the energies' moved an energy of adsorption by up to 0.02 eV (1.0%), a wider cell (where the site was the same) by 0.05 eV (2.3%), and more held layers by 0.06 eV (2.9%), where the percentages are of those energies' mean size.", "method": "Plane-wave PAW DFT in our DFT code. rev-vdW-DF2 made the structures and vibrations, from starts that learned potentials proposed, and r²SCAN+rVV10, optB88-vdW and RPBE are single points on those structures. optB88-vdW is close kin to rev-vdW-DF2, so their agreement shows little. RPBE has no dispersion, so it binds large fragments too weakly, to the slab and to each other. A star marks what is adsorbed. Energies are electronic, with no zero-point energy unless they say so. PET-MAD ran with D3 dispersion. The slab is Ir150, with its lowest 100 atoms held, in a cell of 1.61 nm² by 32.5 Å, with a dipole correction. Its k-mesh is 2×2 shifted for structures and 3×3 shifted for energies, which are extrapolated from a Gaussian smearing of 0.2 eV. Each energy had a search for lower electronic states. rev-vdW-DF2's also tested for a magnet, and the other methods have spin only where it found one. In a bond or a structure the slab's atoms are marked (s) and the layer's (l), and z is from the slab's highest atom under the layer alone. Atoms count as bonded within 1.22 times the sum of their covalent radii plus 0.1 Å, and hollows of different stacking aren't told apart. Wavenumbers are with the slab held still, so by the reduced mass the stretch of a bond to one of its atoms is too low, by up to about half where that atom is much the lighter. The layer is held still too, so the stretch of a heavy atom's bond to one of its light atoms can be several times too low. The layer's copies are spectators, and whatever the equation names is added to them. Every structure has that same count, which stay whole on the slab but are arranged anew, and its energy is taken against the layer alone, as its own search arranged it, which needn't be the lowest way. What is added can squeeze the spectators into the rest of a small cell, which can cost more than on a wide face at this coverage. Only a metal atom that is added, bare or in a complex, may bond to spectators, and not if one of its ligands is their like. Any other bond to one counts as another species, and so as another step. Whether such a layer would form, or last at a process's temperature, isn't tested here. Each reactant and product is at its lowest found, in a cell of its own with the whole layer. But Ir(C2H4)2(Cp)* was sought by landing the free molecule, so a lower form may lie behind a barrier. A path may pass through such a form, and the values still count from the given one.", "the_layer_alone_in_rev-vdW-DF2": {"copies_by_their_bonds": {"C to 1 Ir (×5)": 3}}, "search": "The learned potential PET-MAD began 18 scans and 40 guesses with the bonds half made, tried tops in 64 further arrangements of the spectators, and refined the lowest. DFT tried 3 of its lowest paths, and a lower one may exist. Moves between sites, of the spectators too, are taken to be faster than the step.", "known_errors": ["Against 15 barriers of small molecules on Ru, Rh, Ir and NiAl, derived from measurements (three are those of functionals that match molecular beams, one of them RPBE), the mean absolute error was 0.41 eV (46% of the mean size) in rev-vdW-DF2, 0.50 (55%) in r²SCAN+rVV10, 0.35 (39%) in optB88-vdW and 0.16 (18%) in RPBE. On average rev-vdW-DF2 put the 7 from the gas 0.56 eV (77%) too low, the 5 splittings on the surface 0.29 eV (31%) too low and the 3 recombinations 0.28 eV (22%) too high. In rev-vdW-DF2, 29 differences between them of over 0.2 eV (0.87 on average) were 58% off, and 86% had the right sign. So rev-vdW-DF2 missed our pass mark (0.2 eV and 25%, with differences under 50% off and 85% right in sign). RPBE met it. Trends between faces are barely tested. No measured case had a halogen, a precursor or a large ligand, or was on Mo or a silicide.", "In all 26 whole reactions that were checked against tabulated enthalpies (of metal halides, carbonyls and RuO₄), all four methods put the way from the gaseous precursor to the film too far uphill, by a mean 1.6 to 1.9 eV a molecule (47% to 57% of the mean size). Their spread doesn't show this error, and how it's shared among the steps is unknown.", "That check is of clean faces. Among spectators only two values were checked, water's binding among O on Ru and CO's barrier to burning among O on Rh (with 0.44 of a layer, against the measured 0.5), and the mean absolute error was 0.18 eV (20% of the mean size) in rev-vdW-DF2, 0.33 (37%) in r²SCAN+rVV10, 0.18 (21%) in optB88-vdW and 0.27 (30%) in RPBE. These are too few for a pass.", "A lower arrangement may exist. A fragment that is no step's reactant has seldom had such a start.", "Of 161 random states and tops on covered faces, a search twice as long from another seed found one lower by over 0.1 eV for 29 (18%), by 1.12 eV at most, and only a higher one for 25. It found one for 1 of the 2 that had none.", "In 14 random cases with no spin in the narrower cells, VASP's r²SCAN+rVV10 gave the saddles' heights over their two ends within 0.008 eV of this program's on average (1.0% of their mean size), and 0.04 eV at worst."], "outcome": "The top is a saddle that was converged on DFT's forces, with a negative curvature along its mode. DFT relaxations from its two sides gave the structures before and after it. Those could stop at 0.05 eV/Å, so either may be a shelf and no true minimum.", "top_above_the_reactants_eV": {"covered": {"rev-vdW-DF2": 0.42, "r²SCAN+rVV10": 0.36, "optB88-vdW": 0.54, "RPBE": 0.72, "range": "0.36 eV, 71% of their mean size (0.18 eV without RPBE)"}}, "top_above_the_free_molecule_eV": {"covered": {"rev-vdW-DF2": -0.58, "r²SCAN+rVV10": -0.87, "optB88-vdW": -0.67, "RPBE": 1.15, "range": "2.02 eV, 247% of their mean size (0.29 eV without RPBE)", "signs": "differ, but only by RPBE's"}}, "rates": {"about": "By transition-state theory, at kT/h over the highest in free energy of the top and the two sides, with no tunnelling, diffusion or count of equivalent paths. Where two fragments meet, a constant is per site, and is to be multiplied by both coverages. The adsorbate's atoms vibrate harmonically on a rigid slab, with imaginary modes and those under 50 cm⁻¹ raised to that, which understates the entropy of what is loosely bound. They leave out the layer's own vibrations and the entropy of its arrangements. The products apart have no energy here, so no rise to them is counted.", "°C": [200, 300, 400], "forward": {"rev-vdW-DF2_zero_point_change_to_the_top_eV": -0.16, "rev-vdW-DF2_prefactor_over_the_top_at_300_°C_per_s": "1.2e+12", "log10_rate_constant_per_s": {"rev-vdW-DF2": [9.2, 9.7, 10.1], "r²SCAN+rVV10": [9.8, 10.2, 10.6], "optB88-vdW": [7.9, 8.7, 9.2], "RPBE": [6.0, 7.1, 7.9], "range": [3.8, 3.1, 2.7], "range_without_RPBE": [1.9, 1.5, 1.4]}}, "from_the_gas": {"about": "Of an ideal gas that is trapped at every collision, and then either leaves or takes this step, on 15 sites a nm². It assumes a free way to where the path begins, which may be a ready hole in the layer, so the real chance may be orders of magnitude lower.", "collisions_per_site_and_s_at_10_Pa": [4600.0, 4100.0, 3800.0], "log10_chance_per_collision_if_the_way_in_is_free": {"rev-vdW-DF2": [0.0, -0.1, -0.3], "r²SCAN+rVV10": [0.0, 0.0, 0.0], "optB88-vdW": [0.0, 0.0, -0.1], "RPBE": [-16.5, -14.5, -13.0], "range": [16.5, 14.5, 13.0], "range_without_RPBE": [0.0, 0.1, 0.3]}}}, "in_rev-vdW-DF2": {"apart": {"Ir(C2H4)2(Cp)*": "no bond to the slab", "H*": "H to 1 Ir"}, "along_the_path": {"before": {"eV_against_the_top_on_the_structures_mesh": -0.04, "parting_C22–H23_Å": 1.21, "bonded": "C to 1 Ir; H to 1 Ir"}, "top": {"eV_against_the_top_on_the_structures_mesh": 0.0, "parting_C22–H23_Å": 1.44, "bonded": "C to 1 Ir; H to 1 Ir"}, "after": {"eV_against_the_top_on_the_structures_mesh": -0.43, "parting_C22–H23_Å": 2.4, "bonded": "C to 1 Ir; H to 2 Ir"}}, "at_the_top": {"bonds_to_the_slab_Å": {"C22–Ir(s)": [2.1], "H23–Ir(s)": [1.72]}, "own_bonds_Å": {"Ir1–C2": 2.12, "Ir1–C5": 2.12, "C2–C5": 1.43, "Ir1–C8": 2.13, "Ir1–C11": 2.1, "C8–C11": 1.44, "Ir1–C14": 2.26, "Ir1–C16": 2.29, "C14–C16": 1.43, "Ir1–C18": 2.25, "C16–C18": 1.42, "Ir1–C20": 2.19, "C18–C20": 1.45, "Ir1–C22": 2.31, "C14–C22": 1.45, "C20–C22": 1.45}, "bader_charge_e": -0.03, "bader_charges_e": {"Ir1": 0.58, "C2": -0.1, "C5": -0.11, "C8": -0.1, "C11": -0.11, "C14": -0.1, "C16": -0.1, "C18": -0.09, "C20": -0.12, "C22": -0.18}, "work_function_eV": {"the_layer_alone": 4.04, "with_it": 3.88}, "wavenumbers_cm-1": "600i 22 33 36 51 74 131 139 149 206 223 231 248 305 344 378 446 461 522 546 553 579 589 770 772 782 802 805 808 820 827 860 873 885 894 942 958 978 983 989 1000 1037 1093 1154 1163 1166 1170 1179 1266 1304 1355 1386 1413 1422 1458 1469 1484 2942 2999 3003 3008 3024 3066 3077 3079 3089 3107 3131 3145", "to_the_nearest_spectators_Å": ["H7–H(l) 2.11", "H13–H(l) 2.59", "C11–H(l) 2.88"], "structure_Å": "Ir1 0.00 0.00 3.92; C2 1.32 0.71 5.42; H3 1.95 -0.08 5.86; H4 0.83 1.34 6.17; C5 1.69 1.26 4.15; H6 2.59 0.92 3.63; H7 1.44 2.31 3.95; C8 0.53 -1.95 4.57; H9 0.94 -2.02 5.58; H10 -0.28 -2.66 4.38; C11 1.37 -1.54 3.48; H12 1.21 -1.94 2.47; H13 2.41 -1.27 3.69; C14 -1.29 1.59 2.95; H15 -0.90 2.56 2.65; C16 -1.88 1.27 4.22; H17 -2.02 1.96 5.04; C18 -2.23 -0.11 4.20; H19 -2.71 -0.66 5.01; C20 -1.83 -0.65 2.92; H21 -1.99 -1.67 2.57; C22 -1.33 0.43 2.08; H23 -0.07 0.20 1.43; Ir(s) -1.03 0.36 0.01; H(l) 1.74 3.77 2.46; H(l) 4.71 -1.31 2.48; H(l) 2.88 -3.78 2.50"}}, "notes": ["On the clean face's lowest proposed path DFT found no saddle, as it only falls towards the products, so there is no top to compare.", "Ir(C2H4)2(Cp)* is bound differently on the clean face (C to 1 Ir), so the two faces' values are of unlike states.", "In RPBE the reactant lies above the free molecule at this structure, so barriers and rates from that state mean little there."], "doubts": ["The barrier to getting through the layer from the gas has no estimate here, and may be what limits this step."], "run_times": ["a search for a fragment's layers with the learned potential PET-MAD (230 atoms): 4,885 s on 16 vCPUs (AMD EPYC).", "anneals by molecular dynamics, and relaxations with a learned potential, and not DFT (180 atoms): 146 s on one shared H100.", "relaxations with a learned potential, and not DFT (180 atoms): 1 s on one shared H100.", "rev-vdW-DF2 relaxation of a slab in our DFT code, 4 runs (180 atoms): 257 to 403 s each on 16 vCPUs (AMD EPYC, Intel Xeon).", "a run of our DFT code that needed more memory, 2 runs (180 atoms): 338 to 435 s each on 16 vCPUs (AMD EPYC).", "rev-vdW-DF2 single point on a slab in our DFT code, with a search for lower electronic states, 3 runs (180 to 203 atoms): 884 to 5,528 s each on 32 vCPUs (AMD EPYC, Intel Xeon).", "a search for a fragment's poses with the learned potential PET-MAD (173 atoms): 1,392 s on 16 vCPUs (AMD EPYC).", "a search for a step's saddles with the learned potential PET-MAD, 2 runs (173 to 203 atoms): 2,636 to 3,679 s each on 16 vCPUs (AMD EPYC, Intel Xeon).", "a search for a fragment's poses among spectators with the learned potential PET-MAD (203 atoms): 697 s on 16 vCPUs (AMD EPYC).", "rev-vdW-DF2 search for a saddle and its ends in our DFT code, with the learned potential PET-MAD choosing the steps (203 atoms): 5,679 s on 16 vCPUs (Intel Xeon).", "r²SCAN+rVV10 single point on a slab in our DFT code, with a search for lower electronic states (180 atoms): 1,523 s on 16 vCPUs (Intel Xeon).", "optB88-vdW single point on a slab in our DFT code, with a search for lower electronic states (180 atoms): 271 s on 16 vCPUs (AMD EPYC).", "RPBE single point on a slab in our DFT code, with a search for lower electronic states (180 atoms): 301 s on 16 vCPUs (AMD EPYC).", "rev-vdW-DF2 single point on a slab in our DFT code, with a search for lower electronic states (180 atoms): 192 s on 16 vCPUs (Intel Xeon).", "r²SCAN+rVV10 single point on a slab in our DFT code, with a search for lower electronic states (203 atoms): 462 s on 32 vCPUs (AMD EPYC).", "optB88-vdW single point on a slab in our DFT code, with a search for lower electronic states (203 atoms): 162 s on 32 vCPUs (AMD EPYC).", "RPBE single point on a slab in our DFT code, with a search for lower electronic states (203 atoms): 151 s on 32 vCPUs (Intel Xeon).", "rev-vdW-DF2 force constants of an adsorbate by finite differences in our DFT code, 4 runs (203 atoms): 2,235 to 3,753 s each on 16 vCPUs (AMD EPYC, Intel Xeon)."]}